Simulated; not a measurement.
{"property": "core-level binding energies and their shifts (XPS)", "surface": "bare Co(0001)", "species": "HfI4 (hafnium tetraiodide), adsorbed whole. Its Hf is bonded to 3 Co of the surface; 1 of its I is bonded to 3 Co of the surface; 3 of its I are each bonded to 2 Co of the surface.", "structure_from": "r²SCAN+rVV10 in our DFT code relaxed it, after a search with a learned potential. It's the lowest structure found in which the adsorbate stays whole, and its reactions, which may lead lower, weren't searched for. In that functional it lies at -4.35 eV from the clean slab and the free adsorbate.", "series": ["Core levels after adsorption of compounds of Hf on bare Co(0001), changing the ligands", "Core levels after adsorption of the compounds MI4 on bare Co(0001), changing the central atom M", "Core levels after adsorption of HfI4 on the close-packed faces of bare metals, changing the metal", "Core levels after adsorption of HfI4 on the metals, nitrides and oxides that meet in selective deposition, changing the surface"], "slab": "The slab was cut from the bulk crystal, with 4 atomic layers. The lowest 2 are held at the bulk's places. Here its cell has 64 Co, Hf and 4 I in all, on 0.84 nm², which makes 1.19 of the added species per nm².", "definition": "A binding energy is the energy that takes one electron out of that atom's core shell, with the other electrons relaxed and the nuclei held, as in the main line of an X-ray photoelectron spectrum (XPS). It counts from the Fermi level. For a shift from a gas, the clean face's work function is added. A shift is this line less the other, so that a positive one is a higher binding energy. Its initial-state part is the change in the depth of the shell's Kohn–Sham level without a hole, and its final-state part is the rest, which is negative where the hole is better screened. Satellites, multiplets and vibrations are left out.", "method": "Plane-wave PAW DFT in VASP 6.6.1, in r²SCAN, RPBE and PBEsol, all on that one structure, with a cutoff of 450 eV, real-space projectors, Gaussian smearing of 0.15 eV, a shifted 3×3 mesh, and the Coulomb kernel cut off across the vacuum. The PAW files are Co, Hf_sv_GW and I. Each energy is the difference of two self-consistent total energies, with and without the hole (ΔSCF). The hole is spherical and has no spin, and the rest of the core is frozen. The runs are spin-polarised, with a free moment. The electron goes to the Fermi level. Our own classical correction, for a charge and its mirror image with the calculated dipole, takes out the repulsion of the hole's periodic images. Charges are Bader's, from critic2, and count the hole's own. They're only a rough guide to a shift, since a hole makes its atom's basin swell, and the border between two atoms of one element moves easily. So a species' gain of Bader electrons overstates what the hole draws from the slab, most of all where its atom is bonded to the surface. A bond here is a distance within about 0.4 Å of the sum of two covalent radii.", "scale": "The calculation gives only differences, so each functional is made to match one measured line of each element, which no shift depends on: Hf 4f7/2 at 14.2 eV from the Fermi level in hafnium (as given by the X-Ray Data Booklet); I 3d5/2 at 627.56 eV in HI gas (as given by Beach, 1985); Co 2p3/2 at 778.06 eV from the Fermi level in CoTe₂ (as given by Shelke et al., 2025).", "known_errors": "Our lab check was on faces of metals, clean and with atoms or small molecules. r²SCAN missed 19 measured shifts of the substrate's own top atoms by 0.07 eV on average, or 20% of their mean size (RPBE by 0.06 eV and PBEsol by 0.06 eV), and by 0.1 at most, and had the right sign in 15 of the 15 of 0.2 eV or more. It missed 34 binding energies by 0.20 eV on average, or 0.05% (RPBE by 0.26 eV and PBEsol by 0.27 eV), and by 0.7 at most. In a change of those from one species or surface to another it missed by 0.29 eV, or 23% of the changes' mean size. That met our own marks. It had no case like this one, with such a species on this sort of substrate, so these values' errors may be larger. A transition metal's own line in a compound is less sure: r²SCAN missed 6 measured shifts of Ti, Cr, Fe and Co between gases by 0.45 eV on average, or 18% (HSE06 by 0.30 eV). The scale of Hf and Co is set in a metallic crystal, and carries over to other materials less well. On such scales r²SCAN's binding energies of gases were off from measurements by -0.1 to +0.1 eV for Sn, -1.2 to -0.3 eV for Ti, -1.1 to -0.3 eV for Cr, +0.3 to +0.4 eV for Fe and +0.2 to +0.9 eV for Co (at most 0.3%), and no other element was tested. A distance between such a line and another element's has that error too, and shifts between like compounds should be surer. On the molecules by which we chose the PAW files, r²SCAN's shifts differed on average from those of all-electron PySCF, whose whole core relaxes, by 0.04 eV for Hf (2%; 3 molecules; 0.25 eV in the final-state part alone), 0.05 eV for I (1%; 3 molecules; 0.32 eV in the final-state part alone) and 0.04 eV for Co (5%; 2 molecules; 0.17 eV in the final-state part alone). In tests on Al, Cu or Ru, a line moved by 0.02 eV on average and 0.07 at most with the holes twice as far apart, at the same coverage (6 holes, in PBEsol); by 0.01 eV on average and 0.02 at most with a finer k-mesh (6 holes, in PBEsol); by 0.04 eV on average and 0.14 at most with a cutoff of 600 eV and exact projectors (6 holes, in r²SCAN). At the top of a tall species the holes' distance moved one by 0.11 eV. No thicker slab of a metal was tested. No shift of a surface species from a free molecule was checked against measurements, and such a one also has the error of the face's vacuum level. The lines are for this coverage, and include the field of the species in the other cells. In three PBEsol tests outside metals, a quarter of the coverage moved a line by 0.14 to 0.37 eV, or 14 to 27% of the species' change to the vacuum level. A line also depends on its structure: bonds 0.02 Å shorter moved one molecule's Hf 4f by 0.22 eV.", "substrate": {"about": "Its own lines are of a hole in a supercell of 36 atoms of the bulk crystal, at the slab's calculated lattice. The scales' crystals have lattices of their own, so even a pure metal's line can differ a little from the one that sets its scale.", "binding_energy_eV": {"Co 2p3/2": {"r²SCAN": 778.42, "RPBE": 778.29, "PBEsol": 778.35}}, "clean_face's_work_function_eV": {"r²SCAN": 5.01, "RPBE": 4.78, "PBEsol": 5.1}, "work_function_with_the_species_in_r²SCAN_eV": 4.08}, "lines": [{"line": "Hf 4f7/2", "atom": "Hf1", "which_is": "Hf in HfI4, bonded to 4 I, and to 3 Co of the surface", "atoms_like_it_with_itself": 1, "bond_lengths_ang": {"I": [2.93, 2.94, 3.0, 3.05], "surface Co": [2.31, 2.74, 2.75]}, "height_over_the_clean_face's_outermost_heavy_atom_ang": 2.0, "doubt": "The atom has a moment, so its measured line is split by the hole's spin, and this is only about the mean of those parts.", "binding_energy_eV": {"r²SCAN": 15.48, "RPBE": 15.36, "PBEsol": 15.33}, "shifts": [{"from": "free HfI4's Hf bonded to 4 I", "eV": {"r²SCAN": -2.8, "RPBE": -2.77, "PBEsol": -2.52}, "initial-state_part_in_r²SCAN_eV": -0.33, "final-state_part_in_r²SCAN_eV": -2.47}], "in_r²SCAN": {"bader_charge_without_and_with_the_hole_e": [1.59, 1.15], "species'_gain_of_bader_electrons_with_the_hole": 1.26, "moment_without_and_with_the_hole_muB": [-0.64, -1.07], "correction_for_the_hole's_images_already_included_eV": 0.0}}, {"line": "I 3d5/2", "atom": "I2", "which_is": "I in HfI4, bonded to Hf, and to 3 Co of the surface", "atoms_like_it_with_itself": 1, "bond_lengths_ang": {"Hf": [3.05], "surface Co": [2.67, 2.86, 2.89]}, "height_over_the_clean_face's_outermost_heavy_atom_ang": 2.4, "binding_energy_eV": {"r²SCAN": 620.02, "RPBE": 620.01, "PBEsol": 620.0}, "shifts": [{"from": "free HfI4's I bonded to Hf", "eV": {"r²SCAN": -1.27, "RPBE": -1.43, "PBEsol": -1.21}, "initial-state_part_in_r²SCAN_eV": 1.15, "final-state_part_in_r²SCAN_eV": -2.42}], "in_r²SCAN": {"bader_charge_without_and_with_the_hole_e": [-0.43, -0.03], "species'_gain_of_bader_electrons_with_the_hole": 0.75, "correction_for_the_hole's_images_already_included_eV": -0.01}}, {"line": "I 3d5/2", "atom": "I3", "which_is": "I in HfI4, bonded to Hf, and to 2 Co of the surface", "atoms_like_it_with_itself": 3, "bond_lengths_ang": {"Hf": [2.94], "surface Co": [2.79, 2.8]}, "height_over_the_clean_face's_outermost_heavy_atom_ang": 2.6, "binding_energy_eV": {"r²SCAN": 619.99, "RPBE": 619.98, "PBEsol": 619.96}, "shifts": [{"from": "free HfI4's I bonded to Hf", "eV": {"r²SCAN": -1.3, "RPBE": -1.47, "PBEsol": -1.25}, "initial-state_part_in_r²SCAN_eV": 1.07, "final-state_part_in_r²SCAN_eV": -2.37}], "in_r²SCAN": {"bader_charge_without_and_with_the_hole_e": [-0.47, -0.04], "species'_gain_of_bader_electrons_with_the_hole": 0.74, "correction_for_the_hole's_images_already_included_eV": -0.01}}, {"line": "Co 2p3/2", "atom": "Co4", "which_is": "surface Co bonded to 9 Co, and to I and Hf of the species", "atoms_like_it_with_itself": 2, "bond_lengths_ang": {"Co": "2.42 to 2.48", "species I": [2.67], "species Hf": [2.74]}, "height_over_the_clean_face's_outermost_heavy_atom_ang": 0.0, "doubt": "The atom has a moment, so its measured line is split by the hole's spin, and this is only about the mean of those parts.", "binding_energy_eV": {"r²SCAN": 778.3, "RPBE": 778.13, "PBEsol": 778.19}, "shifts": [{"from": "the substrate's own line", "eV": {"r²SCAN": -0.11, "RPBE": -0.16, "PBEsol": -0.16}, "initial-state_part_in_r²SCAN_eV": -0.13, "final-state_part_in_r²SCAN_eV": 0.02}], "in_r²SCAN": {"bader_charge_without_and_with_the_hole_e": [-0.09, -0.15], "moment_without_and_with_the_hole_muB": [1.68, 0.38], "correction_for_the_hole's_images_already_included_eV": 0.0}}, {"line": "Co 2p3/2", "atom": "Co5", "which_is": "surface Co bonded to 9 Co, and to I of the species", "atoms_like_it_with_itself": 7, "bond_lengths_ang": {"Co": "2.40 to 2.49", "species I": [2.86]}, "height_over_the_clean_face's_outermost_heavy_atom_ang": 0.0, "doubt": "The atom has a moment, so its measured line is split by the hole's spin, and this is only about the mean of those parts.", "binding_energy_eV": {"r²SCAN": 778.27, "RPBE": 778.07, "PBEsol": 778.13}, "shifts": [{"from": "the substrate's own line", "eV": {"r²SCAN": -0.14, "RPBE": -0.22, "PBEsol": -0.22}, "initial-state_part_in_r²SCAN_eV": -0.13, "final-state_part_in_r²SCAN_eV": -0.01}], "in_r²SCAN": {"bader_charge_without_and_with_the_hole_e": [0.03, -0.07], "moment_without_and_with_the_hole_muB": [1.84, 0.5], "correction_for_the_hole's_images_already_included_eV": 0.0}}, {"line": "Co 2p3/2", "atom": "Co6", "which_is": "surface Co bonded to 9 Co, and to Hf of the species", "atoms_like_it_with_itself": 1, "bond_lengths_ang": {"Co": "2.30 to 2.47", "species Hf": [2.31]}, "height_over_the_clean_face's_outermost_heavy_atom_ang": -0.2, "doubt": "The atom has a moment, so its measured line is split by the hole's spin, and this is only about the mean of those parts.", "binding_energy_eV": {"r²SCAN": 778.53, "RPBE": 778.36, "PBEsol": 778.41}, "shifts": [{"from": "the substrate's own line", "eV": {"r²SCAN": 0.11, "RPBE": 0.07, "PBEsol": 0.06}, "initial-state_part_in_r²SCAN_eV": -0.02, "final-state_part_in_r²SCAN_eV": 0.13}], "in_r²SCAN": {"bader_charge_without_and_with_the_hole_e": [-0.36, -0.38], "moment_without_and_with_the_hole_muB": [1.37, 0.2], "correction_for_the_hole's_images_already_included_eV": 0.0}}], "agreement_of_the_functionals": {"shifts_whose_sign_they_agree_on": 5, "shifts_whose_sign_they_disagree_on": 0, "other_shifts_within_0.1_eV_of_zero_in_one_or_more": 1, "their_mean_span": "0.15 eV, or 15% of the shifts' mean size"}, "clean_face's_top_atoms'_binding_energies_in_r²SCAN_eV": ["Co bonded to 9 Co, 0.0 Å deep: 778.28", "Co bonded to 12 Co, 1.9 Å deep: 778.47"], "structure": {"about": "In Å, with z along the outward normal. The atoms with lines are numbered, and the rest of the species and the slab's nearest atoms follow.", "cell_ang": [[9.853, 0.0, 0.0], [-4.927, 8.533, 0.0], [0.0, 0.0, 19.0]], "atoms": ["Hf1 0.00 0.00 0.00", "I2 2.19 2.09 0.43", "I3 -2.15 -1.92 0.55", "Co4 1.21 1.46 -1.98", "Co5 2.44 3.62 -1.97", "Co6 -0.02 -0.66 -2.21", "I -2.03 2.15 0.51", "I 2.11 -1.96 0.56", "Co -1.30 0.09 -3.98", "Co 1.25 0.08 -3.98", "Co -0.02 -2.12 -3.99", "Co 2.45 2.21 -3.91", "Co 3.66 4.33 -3.91", "Co 1.21 4.33 -3.93", "Co -0.02 2.18 -3.94", "Co -0.02 3.61 -2.05", "Co -3.72 -2.78 -2.01", "Co -1.23 -2.78 -1.95", "Co -1.24 1.47 -1.96", "Co 1.20 -2.78 -1.95", "Co 2.44 -0.67 -1.94", "Co 3.69 1.47 -1.96", "Co -2.47 -0.66 -1.94", "Co 4.91 3.61 -2.03", "Co -2.47 3.62 -1.97", "Co -3.72 1.47 -1.98", "Co 3.69 -2.79 -2.00", "Co 2.43 -2.06 -3.90", "Co -2.48 -2.06 -3.90", "Co 3.67 0.06 -3.91", "Co 4.90 2.18 -3.93"]}, "run_times": ["the ground state of a slab in VASP, in PBEsol and then RPBE and then r²SCAN (69 atoms): 5,631 s on 16 vCPUs (Intel Xeon).", "a core hole of a slab in VASP, in PBEsol and then RPBE and then r²SCAN, 6 runs (69 atoms): 6,511 to 12,096 s each on 16 vCPUs (AMD EPYC, Intel Xeon)."]}